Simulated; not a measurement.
{"what": "Modifying a surface, as before an etch: added O, on bare Au(111)", "coverage": "18 O atoms in the cell, which is 20.6 per nm², or 3/2 for each (1×1) cell of the unreconstructed face", "series": "The coverage changes, through 1, 3, 4, 6, 9, 12, 18 and 24 in the cell.", "method": "Plane-wave PAW DFT in our DFT code, with a smooth cutoff centred on 570 eV, a shifted 4×4 mesh, a dipole correction, and Gaussian smearing of 0.2 eV, extrapolated to zero. Slabs and gases were relaxed in r²SCAN+rVV10. RPBE and rev-vdW-DF2 are single points on the r²SCAN+rVV10 structures and lattice, and of those only rev-vdW-DF2 has dispersion. The cell keeps the untreated lattice, so a modified layer can be strained. Energies have no zero-point, thermal or spin–orbit terms, and none is a barrier. Each slab's energy had a search for lower electronic states, spin-polarised ones included. Each gas is the lowest of a few shapes, in each functional's own lowest spin, which needn't be the measured ground state.", "starting_surface": "Au₆₀, over 87.4 Å². The slab was cut from the bulk crystal, with 5 atomic layers. The lowest 2 are held at the bulk's places. It lacks any reconstruction that needs a larger cell or another number of atoms, which the real clean face can have.", "search": "Basin hopping with short anneals, on the learned potentials PET-MAD-XS and PET-MAD-S (1.6), which have no spin, tried 17,850 structures, with the added atoms on the surface, in its bonds and beneath it. From the lowest, 400 more were tried on another learned potential. The lowest structures on like materials were also tried here, first on a learned potential. The surface's own atoms could move, but none was added or lost. A structure didn't count if a molecule had come off, if two like added atoms had bonded, if one lay among the held atoms, or if it stood over 6 Å above the starting top. DFT calculated 20 of them and relaxed 16, with PET-MAD-S choosing the optimiser's steps. DFT ranked them without spin, apart from the few that had a search for lower states. The lowest in this cell needn't be the real surface's form, nor one that it can reach.", "known_errors": "This kind's check against measurements passed for structures, and missed for energies and levels. In r²SCAN+rVV10, 25 bond lengths of adatoms on metals, Si and Ge were off by a mean 1.3% (0.03 Å), and the commonest site was right in all 30 layers, though for I on Ni(100) the lowest structure was a rebuilt one, and not the measured overlayer. It overbound H, O, Cl and I on metals by a mean 12% of the bond to the free atom (0.41 eV in 14 cases, against a mark of 8%), and by 28% in the four with a halogen. On those 14, rev-vdW-DF2 erred by 12% and RPBE by 5%. They take the lowest calculated coverage, which can be below the measured one. In r²SCAN+rVV10, eight changes of a work function, ionisation energy or electron affinity were off by a mean 38% (0.51 eV, against a mark of 25%), and 11 of 12 measured signs were right. The largest error was 87% (2.6 eV), for O on diamond, where the search found a rebuilt layer that the real surface needn't have. Against nine measured enthalpies of reactions among main-group gases, the bare electronic energies were off by a mean 2% (0.16 eV) in r²SCAN+rVV10, 8% in RPBE, 5% in rev-vdW-DF2 and 2% in HSE06. Against four of tungsten's fluorides, which also lack spin–orbit coupling, r²SCAN+rVV10 overbound by a mean 7% (0.9 eV). Removal energies haven't been checked against measurements, and aren't etch rates. They can jump by several eV between coverages, with how well the hole heals. Of about 1,600 whose remaining atoms another calculation also reached, a fifth were over 10% lower with the rest in its lowest known form. RPBE's removal energies can be far below the others'. In one test each on Si, TiN and HfO₂, relaxing the slabs in RPBE at its own volume raised them by 1, 5 and 19% (up to 0.65 eV), which closed under a fifth of that difference. A second search, twice as hard and from another seed, ended over 0.05 eV a cell above or below the first in 3 of 78 plain overlayers, and in 33 of 76 rebuilt layers. Those 33 differed by a median 3% of the mean reaction energy (0.04 eV), and four by over 10%. On the same structures and one k-point, VASP differed from our DFT code by a mean 0.7% in both 173 reaction energies (0.01 eV) and 100 removal energies (0.03 eV). Lower structures can still have been missed. A rebuilt layer's shift of levels depends on the structure that its search ended in, which all the methods share. In 76 such layers a second search moved it by a mean 22% (0.24 eV) in r²SCAN+rVV10, and by up to 2 eV, with a change of sign. It moved 78 plain overlayers' shifts by a mean 4%, and seven of those by 0.05 to 0.5 eV.", "lowest_structure_in_r²SCAN+rVV10": "Back bonds broken in the cell: 45. Added atoms that lie beneath a neighbour: 15. Atoms other than H, N, O, S and halogens that lie over 1.2 Å from the starting places that they best match: 8 Au (up to 3.3 Å; 4 lifted by over 1.5 Å, and at most 2.9). With so many moved, another matching of the atoms could give far fewer broken and new bonds. New bonds among the surface's own atoms: 1 Au–Au.", "reaction_energies_eV (negative is downhill)": [{"reaction": "1/2 O₂(g) → O(surface)", "mean_from_the_starting_surface": {"r²SCAN+rVV10": -0.18, "RPBE": 0.25, "rev-vdW-DF2": -0.17}, "methods_on_its_sign": "they disagree, though the two with dispersion agree", "mean_from_12_to_18_in_the_cell": {"r²SCAN+rVV10": -0.26, "RPBE": 0.18, "rev-vdW-DF2": -0.25}}, {"reaction": "O(g) → O(surface)", "mean_from_the_starting_surface": {"r²SCAN+rVV10": -3.01, "RPBE": -2.65, "rev-vdW-DF2": -3.25}, "methods_on_its_sign": "they agree"}, {"reaction": "H₂O(g) → O(surface) + H₂(g)", "mean_from_the_starting_surface": {"r²SCAN+rVV10": 2.31, "RPBE": 2.61, "rev-vdW-DF2": 2.26}, "methods_on_its_sign": "they agree"}], "taking_off_an_atom": {"about": "The energy to take one atom of the surface into the gas, alone or with ligands from within 5 Å. PET-MAD-S ranked up to 12 unlike atoms that have enough within that reach, mostly with only their own and the nearest others, and DFT relaxed what the easiest of those left behind. That had no further search, so each value is an upper bound on its reaction's energy in this cell. A lone atom was taken from a modified site. Bonds and moves are net changes, since a like atom can drop into the hole. Only these products were tried.", "from_this_surface": [{"leaves_as": "Au(g)", "its_unpaired_electrons_in_r²SCAN+rVV10": 1, "energy_eV": {"r²SCAN+rVV10": 4.97, "RPBE": 3.04, "rev-vdW-DF2": 4.32}, "methods_on_the_sign": "they agree", "bonds_cut": {"Au–O": 3, "Au–Au": 3}, "net_bonds_gained_by_the_rest": {"Au–Au": 3, "Au–O": 1}, "atoms_tried": 11, "largest_move_of_the_rest_Å": 2.05, "doubts": ["Some of these results are doubtful; see the notes after them."], "notes_on_the_results": {"doubts": ["In RPBE the program warned of: unconfirmed state.", "In rev-vdW-DF2 the program warned of: unconfirmed state."]}}, {"leaves_as": "AuO(g)", "its_unpaired_electrons_in_r²SCAN+rVV10": 1, "energy_eV": {"r²SCAN+rVV10": 5.33, "RPBE": 3.56, "rev-vdW-DF2": 4.86}, "methods_on_the_sign": "they agree", "bonds_cut": {"Au–Au": 3, "Au–O": 3}, "its_ligands": "It had 1 of its 1 ligand already.", "atoms_tried": 12, "largest_move_of_the_rest_Å": 0.61}], "from_the_starting_surface": [{"leaves_as": "Au(g)", "its_unpaired_electrons_in_r²SCAN+rVV10": 1, "energy_eV": {"r²SCAN+rVV10": 4.62, "RPBE": 3.02, "rev-vdW-DF2": 4.09}, "methods_on_the_sign": "they agree", "bonds_cut": {"Au–Au": 9}, "atoms_tried": 1, "largest_move_of_the_rest_Å": 0.1}]}, "the_modified_layer": {"about": "All in r²SCAN+rVV10, as means over each group. For the surface's own atoms, two numbers are the values before and after the modification. Bonds are judged by distance. A back bond joins two of the starting surface's atoms, other than H and terminal groups, and counts as broken once it's 25% longer or another atom has gone into it. ICOHP (more negative for a stronger covalent bond, and not a bond energy) and the bond order ICOBI come from our DFT code's own, still provisional projection, and compare only between bonds of the same elements. Bader's charges are left out where their basins are in doubt. Löwdin's depend on the projection, and show only trends.", "added_atoms": [{"atoms": "15 O, bonded to 3 Au, with at least one of those over 0.6 Å above it", "height_over_those_Å": 0.21, "Bader_charge_e": -0.83, "Löwdin_charge_e": -0.82, "O–Au": {"length_Å": 2.055, "range_Å": [1.96, 2.35], "ICOHP_eV": -2.85, "ICOBI": 0.37}}, {"atoms": "3 O, bonded to 2 Au", "height_over_those_Å": 1.04, "Bader_charge_e": -0.73, "Löwdin_charge_e": -0.72, "O–Au": {"length_Å": 1.957, "ICOHP_eV": -3.95, "ICOBI": 0.57}}], "lowest_and_highest_added_atom_over_the_starting_top_Å": [-0.46, 3.9], "mean_distance_to_the_nearest_like_added_atom_Å": {"O": 2.64}, "the_surface's_atoms": [{"atoms": "7 Au, bonded to 1 O of the added atoms", "rise_Å": -0.03, "Bader_charge_e": [0.03, 0.18], "change_of_Löwdin_charge_e": 0.16, "back_bonds_an_atom": {"before": 12.0, "kept": 9.3, "broken": 2.7}, "kept_back_bonds": {"to": "Au", "length_Å": [2.897, 2.911], "ICOHP_eV": [-0.67, -0.68], "ICOBI": [0.093, 0.102]}}, {"atoms": "2 Au, bonded to 3 O of the added atoms", "rise_Å": 0.57, "Bader_charge_e": [-0.04, 0.79], "change_of_Löwdin_charge_e": 0.8, "back_bonds_an_atom": {"before": 9.0, "kept": 3.5, "broken": 5.5, "new": {"Au": 1.0}}, "kept_back_bonds": {"to": "Au", "length_Å": [2.906, 3.106], "ICOHP_eV": [-0.69, -0.28], "ICOBI": [0.109, 0.043]}}, {"atoms": "2 lifted Au, bonded to 3 O of the added atoms", "rise_Å": 2.77, "Bader_charge_e": [-0.04, 0.83], "change_of_Löwdin_charge_e": 0.84, "back_bonds_an_atom": {"before": 9.0, "kept": 5.0, "broken": 4.0}, "kept_back_bonds": {"to": "Au", "length_Å": [2.899, 3.042], "ICOHP_eV": [-0.74, -0.45], "ICOBI": [0.121, 0.103]}}, {"atoms": "6 Au, bonded to 4 O of the added atoms", "rise_Å": 0.65, "Bader_charge_e": [-0.03, 1.19], "change_of_Löwdin_charge_e": 1.15, "back_bonds_an_atom": {"before": 9.0, "kept": 3.3, "broken": 5.7}, "kept_back_bonds": {"to": "Au", "length_Å": [2.905, 3.218], "ICOHP_eV": [-0.69, -0.12], "ICOBI": [0.111, 0.022]}}, {"atoms": "2 lifted Au, bonded to 4 O of the added atoms", "rise_Å": 2.85, "Bader_charge_e": [-0.04, 1.18], "change_of_Löwdin_charge_e": 1.17, "back_bonds_an_atom": {"before": 9.0, "kept": 5.0, "broken": 4.0}, "kept_back_bonds": {"to": "Au", "length_Å": [2.9, 3.177], "ICOHP_eV": [-0.74, -0.09], "ICOBI": [0.121, 0.027]}}], "broken_back_bonds_in_the_cell": 45}, "levels_eV": {"work_function_before_and_after": {"r²SCAN+rVV10": [5.27, 6.97], "RPBE": [4.99, 6.53], "rev-vdW-DF2": [5.44, 6.91]}, "its_change": {"r²SCAN+rVV10": 1.7, "RPBE": 1.53, "rev-vdW-DF2": 1.47}}, "other_structures": {"others_that_r²SCAN+rVV10_relaxed_to_within_0.01_to_0.2_eV_a_cell": 7}, "structure": {"about": "Relaxed in r²SCAN+rVV10, in Cartesian Å, and without its 36 deepest atoms.", "cell": [[10.044, 0.0, 0.0], [-5.022, 8.698, 0.0], [0.0, 0.0, 29.0]], "added": ["O 3.75 3.89 15.38", "O 6.59 3.73 15.37", "O -0.74 4.37 15.28", "O 1.21 6.19 13.38", "O -1.32 6.42 13.32", "O 3.76 6.47 13.30", "O 6.24 5.97 13.27", "O 6.32 1.78 13.09", "O 3.77 2.13 13.08", "O -1.19 2.23 13.06", "O 1.33 1.90 12.91", "O 3.25 0.03 11.25", "O -4.28 7.98 11.23", "O 8.30 0.09 11.22", "O 0.80 8.02 11.20", "O 5.74 3.76 11.10", "O 1.33 4.54 11.02", "O -1.52 4.47 11.02"], "others": ["Au -2.37 5.00 14.36", "Au 2.41 4.88 14.36", "Au 5.12 3.01 14.29", "Au 0.35 3.24 14.12", "Au 2.34 7.37 12.25", "Au -2.75 7.30 12.24", "Au 4.66 5.10 12.15", "Au -0.11 5.35 12.15", "Au 4.85 0.80 12.08", "Au -0.14 0.89 12.03", "Au 7.39 3.10 12.01", "Au 2.66 3.34 11.94", "Au 3.30 5.75 9.18", "Au 3.32 2.87 9.13", "Au -1.80 5.81 9.11", "Au 5.75 7.24 9.11", "Au 0.80 1.45 9.10", "Au 0.73 7.19 9.09", "Au 5.80 1.45 9.06", "Au 3.27 0.00 9.06", "Au 3.25 8.64 9.05", "Au 8.34 2.80 9.04", "Au 5.81 4.34 9.01", "Au 0.77 4.27 8.95"]}, "run_times": ["r²SCAN+rVV10 relaxation of the starting surface in our DFT code, with other functionals' single points (60 atoms): 2,122 s on 16 vCPUs (Intel Xeon).", "r²SCAN+rVV10 relaxations of a gas in our DFT code, with other functionals' single points, 6 runs (1 to 3 atoms): 29 to 971 s each on 8 vCPUs (AMD EPYC, Intel Xeon).", "relaxations with the treatment undone, on the learned potential PET-MAD-S (1.6): 39 s on 32 vCPUs (Intel Xeon).", "r²SCAN+rVV10 relaxations of the surfaces that products leave behind, in our DFT code, with other functionals' single points, 2 runs (59 to 77 atoms): 1,053 to 8,642 s each on 32 vCPUs (AMD EPYC).", "basin hopping on the learned potentials PET-MAD-XS and PET-MAD-S (1.6), 2 runs (78 atoms): 1,839 to 1,895 s each on 16 vCPUs (AMD EPYC, Intel Xeon).", "random changes to structures, with no calculation, 2 runs: 5 to 7 s each on 4 vCPUs (AMD EPYC).", "relaxations with a learned potential, and not DFT, 3 runs (78 atoms): 2 to 24 s each on one shared H100.", "r²SCAN+rVV10 relaxations of a coverage's candidates in our DFT code, with other functionals' single points (78 atoms): 4,419 s on 32 vCPUs (AMD EPYC)."]}